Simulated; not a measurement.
{"formula": "V3Mo(PO4)6", "space_group": "P1", "property": "magnetic ground state among collinear orders", "method": {"name": "r²SCAN+U (U = 1 eV on V and 2.7 eV on Mo)", "program": "dft", "known_error": "On oxides and halides with a U in our tests, it told rightly whether a magnet has a net moment or is an antiferromagnet in 158 of 184, missed measured ordered moments by 0.3 μB on average, and gave an order to 10 of 11 that really have none. Its competing phases and elements may have used any of our builds. Put on one zero, their energies agreed within 0.13 meV per atom in nine of ten, but about one magnetic run in fifty ended in another state."}, "notes": ["The moments are spins alone, and a site's is that within a sphere whose radius is about 0.4 of its atom's shortest bond. That holds only a third to three quarters of a 4d or 5d ion's spin.", "A label such as V2 counts that element's sites, in the structure's order.", "The gap in r²SCAN+U may be too narrow, but a U on Mo or W can also open a gap in a crystal that is really a metal.", "A U can give moments to a compound with one d electron that really has none, as it does the metal SrVO₃, and VO₂, whose ions really pair.", "With a U, an order of the d orbitals can distort a crystal far more than it really does."], "caution": "Some of these results are doubtful; see the notes after them.", "structure": {"cell": {"a": 8.342, "b": 8.363, "c": 8.672, "alpha": 90.19, "beta": 118.56, "gamma": 119.85}, "sites": [["V", "1a", 0, 0, 0], ["V", "1a", 0.006, 0.5035, 0.5094], ["V", "1a", 0.5623, 0.7744, 0.3469], ["Mo", "1a", 0.5726, 0.2789, 0.8537], ["P", "1a", 0.0565, 0.881, 0.6749], ["P", "1a", 0.0698, 0.6706, 0.1798], ["P", "1a", 0.5015, 0.3881, 0.1816], ["P", "1a", 0.5022, 0.6181, 0.678], ["P", "1a", 0.7803, 0.1027, 0.1784], ["P", "1a", 0.8012, 0.1719, 0.6821], ["O", "1a", 0.0195, 0.8215, 0.1393], ["O", "1a", 0.0375, 0.8873, 0.8419], ["O", "1a", 0.0857, 0.6389, 0.3606], ["O", "1a", 0.1029, 0.7251, 0.6626], ["O", "1a", 0.2353, 0.0732, 0.6882], ["O", "1a", 0.2782, 0.5453, 0.6534], ["O", "1a", 0.2997, 0.7477, 0.2128], ["O", "1a", 0.3168, 0.1913, 0.1592], ["O", "1a", 0.4565, 0.5435, 0.1999], ["O", "1a", 0.4736, 0.6408, 0.4931], ["O", "1a", 0.5257, 0.392, 0.0184], ["O", "1a", 0.5477, 0.4622, 0.7144], ["O", "1a", 0.6019, 0.1089, 0.011], ["O", "1a", 0.6199, 0.156, 0.7001], ["O", "1a", 0.6572, 0.9071, 0.2074], ["O", "1a", 0.6779, 0.8093, 0.8329], ["O", "1a", 0.684, 0.0086, 0.509], ["O", "1a", 0.7201, 0.4469, 0.3594], ["O", "1a", 0.8356, 0.8089, 0.4953], ["O", "1a", 0.908, 0.2696, 0.3509], ["O", "1a", 0.9078, 0.4789, 0.0248], ["O", "1a", 0.9197, 0.3662, 0.6498], ["O", "1a", 0.945, 0.1049, 0.1426], ["O", "1a", 0.9777, 0.1701, 0.8529]], "relaxed_in": "r²SCAN+U (U = 1 eV on V and 2.7 eV on Mo)", "starting_structure": "a guess, made by putting other elements into a known structure and scaling its cell"}, "values": {"magnetic_order": "ferromagnetic", "kind_of_order_is_decided_in_this_method": true, "net_moment_μB_per_formula_unit": 3.0, "magnetisation_T": 0.08, "site_moments_μB": {"Mo": 1.08, "V2": 0.11, "V3": 0.05, "V1": 0.82}, "list_of_orders": [{"order": "parallel spins", "energy_meV_per_magnetic_atom": 0}, {"order": "spins opposed in none of the Mo–V1 pairs at 4.87 Å, none at 4.99 Å and all at 6.17 Å", "energy_meV_per_magnetic_atom": 2.3}, {"order": "spins opposed in none of the Mo–V1 pairs at 4.87 Å, all at 4.99 Å and all at 6.17 Å", "energy_meV_per_magnetic_atom": 3.3}, {"order": "spins opposed in half of the Mo–V1 pairs at 4.87 Å, half at 4.99 Å and none at 6.17 Å", "energy_meV_per_magnetic_atom": 3.3}, {"order": "spins opposed in all of the Mo–V1 pairs at 4.87 Å, none at 4.99 Å and none at 6.17 Å", "energy_meV_per_magnetic_atom": 3.4}]}, "ground_state": {"method": "r²SCAN+U", "program": "dft", "energy_above_hull_meV_per_atom": 29}, "notes_on_the_results": {"notes": ["By their coarse meshes of k-points, the list's energies can be several meV off.", "The crystal's relaxation began in space group R3 with 34 atoms in the primitive cell, and didn't keep that symmetry.", "Started from a learned potential's guess instead, DFT relaxes the crystal into another form, with space group P1 and 13.03 Å³ per atom, which is 12 meV per atom lower, and which the energy above the hull doesn't count. That form is ferromagnetic, with moments of up to 0.81 μB within atomic spheres.", "This is the lowest state found from 18 collinear starts. The list's distances and energies, per magnetic atom, are from rougher runs with fewer k-points, on the structure relaxed from parallel spins. With the two compared states relaxed and with the full k-points, the best other state lies 2.2 meV per magnetic atom higher. The list leaves out further states, from +3.5 up. The atoms that count as magnetic here are all of the Mo and 1/3 of the V.", "The electrons with a U may settle in several states, and this is the lowest that a search found in this cell. The orbitals with a U have less symmetry than the starting structure, and the atoms were free to follow. A run that starts from free atoms' orbitals, with high parallel spins, ends instead in a metal. Before DFT's relaxation, which may have begun from a structure that a learned potential had relaxed, that lies 9 meV per atom above the lowest state that a search of the orbitals finds."]}}